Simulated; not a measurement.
{"formula": "CsRuInH6", "space_group": "P312", "property": "relaxed structure and formation energy", "method": {"name": "r²SCAN", "program": "dft", "known_error": "On compounds other than oxides and halides in our tests, it missed measured formation enthalpies by 0.06 eV per atom and volumes by 1.6% on average. Its competing phases and elements may have used any of our builds. Put on one zero, their energies agreed within 0.13 meV per atom in nine of ten, but about one magnetic run in fifty ended in another state."}, "notes": ["A learned potential took the relaxation's first steps, and DFT finished it. No distortion of lower symmetry was looked for, except any that an order of spins or orbitals brings, so the crystal may be unstable against one.", "The hull is built from a list of measured and predicted phases of these elements, in the same method. Most of those were relaxed by a learned potential and then loosely by DFT, which in a few left the potential's cell as it was.", "In our tests the cohesive energies of 22 transition metals missed by 0.4 eV per atom on average, and a compound carries its elements' errors in proportion.", "The formation energy leaves out zero-point energy, which matters with so much hydrogen.", "The formation energy is relative to bcc Cs, hcp Ru, tetragonal In and H₂ molecules.", "Our list of phases has no other structure of this formula, so none was compared.", "The gap in r²SCAN is typically 20 to 30% too narrow, by our tests."], "values": {"formation_energy_eV_per_atom": -0.188, "energy_above_hull_meV_per_atom": 12, "cohesive_energy_eV_per_atom": 2.79, "band_gap_eV": 2.46, "gap_is_direct": false, "least_direct_gap_eV": 2.47, "density_g_per_cm3": 4.5, "volume_Å3_per_atom": 14.56, "magnetic_order": "none", "dimensions_of_bonding": 3, "is_polar": false, "nearest_neighbours_Å": {"Ru–H": 1.68, "In–H": 2.17, "Cs–H": 2.82}, "neighbours": {"Cs": "6 H at 2.82 Å", "Ru": "6 H at 1.68 Å and 3 In at 2.73 Å [RuH₆ octahedron, angles 83 to 105°]", "In": "6 H at 2.17 Å and 3 Ru at 2.73 Å [InH₆ octahedron, angles 76 to 97°]", "H": "1 Ru at 1.68 Å, 1 In at 2.17 Å and 1 Cs at 2.82 Å"}, "lowest_mixture_of_other_formulas": [{"formula": "Cs2RuH8", "space_group": "I-42m", "share_of_atoms": 0.611, "formation_energy_eV_per_atom": -0.269, "structure_is_from": "our own calculations"}, {"formula": "H2", "share_of_atoms": 0.222}, {"formula": "RuIn3", "space_group": "P4_2/mnm", "share_of_atoms": 0.148, "formation_energy_eV_per_atom": -0.243, "structure_is_from": "the Materials Project"}, {"formula": "Ru", "share_of_atoms": 0.018}], "energy_above_that_mixture_meV_per_atom": 12}, "structure": {"cell": {"a": 4.726, "c": 6.773}, "sites": [["Cs", "1a", 0, 0, 0], ["Ru", "1d", "1/3", "2/3", 0.5], ["In", "1f", "2/3", "1/3", 0.5], ["H", "6l", 0.0839, 0.3759, 0.3407]], "relaxed_in": "r²SCAN", "before_relaxation": {"source": "a calculated one from the Alexandria database", "space_group": "P312", "cell": {"a": 4.746, "c": 6.685}, "sites": [["Cs", "1a", 0, 0, 0], ["Ru", "1d", "1/3", "2/3", 0.5], ["In", "1f", "2/3", "1/3", 0.5], ["H", "6l", 0.092, 0.3759, 0.3359]]}}, "notes_on_the_results": {"notes": ["Through its 6 H, Ru shares edges with 3 In. Through its 6 H, In shares edges with 3 Ru. That count leaves out Cs.", "No moments survive from a start with parallel spins.", "The band gap is indirect, from a point near k = (0.67, −0.33, 0.17) to a point near k = (0.33, 0.33, 0.33). The least direct gap lies at a point near k = (0.33, 0.33, 0.33). Here k is in the reciprocal axes of the conventional cell."]}, "run_times": {"relaxation_and_ground_state": ["The learned potential PET-MAD, first guess at the structure, which DFT may not use (9 atoms): 9 s on 4 vCPUs (AMD EPYC).", "r²SCAN single point, 2 runs (9 atoms): 7 s (384 k-points) and 15 s (81 k-points, spin-polarised) on 4 vCPUs.", "r²SCAN relaxation (9 atoms, 81 k-points, 7 steps): 6 s on 4 vCPUs (AMD EPYC).", "r²SCAN single point with band energies, 2 runs (9 atoms, 81 k-points): 4 s (bands at 23 k-points) and 11 s (bands at 51 k-points) on 4 vCPUs (AMD EPYC).", "Together these used 3.5 vCPU-minutes."]}}